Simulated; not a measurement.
{"formula": "AgCu2PS4", "space_group": "I-42m", "property": "point defect", "of": {"defect": "interstitial S"}, "method": {"name": "r²SCAN supercell at one k-point, searched from several starting structures in PBEsol, corrected for its size, and set against HSE06's band edges", "program": "VASP 6.6.1, with our DFT code for the band edges and the permittivity, and pydefect 0.10.1 for the correction"}, "notes": ["Charges from +2 to −2 were calculated, in a supercell of 48 atoms whose images lie 10.0 Å apart. There, at one mean-value k-point, away from Γ, VASP relaxed 16 defect structures with PBEsol, and then, with r²SCAN, the best at each charge that the defect held. A relaxation stops, often at its first step in the second functional, once it is predicted to gain under 4 meV more in the first or 8 meV in the second, and that gain is counted. One that runs out of steps may have up to 50 meV left. The size correction (after Kumagai and Oba) uses a static permittivity of 9.8 to 10.0 by axis.", "The remaining notes are on the crystal's structure and ground state.", "r²SCAN puts Cu's and Ag's filled d levels too high, so such a compound's gap is typically 0.6 to 1.1 eV too narrow, and can close."], "caution": "Some of these results are doubtful; see the notes after them.", "structure": {"cell": {"a": 5.503, "c": 9.73}, "sites": [["Ag", "2a", 0, 0, 0], ["Cu", "4d", 0, 0.5, 0.25], ["P", "2b", 0, 0, 0.5], ["S", "8i", 0.2139, 0.2139, 0.3722]], "relaxed_in": "r²SCAN", "starting_structure": "a calculated one from the Alexandria database"}, "values": {"host_band_gap_eV": 2.53, "stable_charges": null, "transition_levels": [{"charges": "+1/0", "above_valence_band_eV": null, "below_conduction_band_eV": null}, {"charges": "0/-2", "above_valence_band_eV": 2.08, "below_conduction_band_eV": 0.46}], "formation_energy_with_fermi_level_at_valence_band_top_eV": {"+1": null, "0": 2.01, "-1": 4.24, "-2": 6.16}, "formation_energy_with_fermi_level_in_mid_gap_eV": 2.01, "growth_for_these_energies": {"favours_the_defect": "most", "chemical_potentials_from_elements_at_0_K_eV": {"S": 0.0}, "in_equilibrium_with": ["elemental S"]}, "opposite_growth": {"chemical_potentials_from_elements_at_0_K_eV": {"S": -0.5}, "in_equilibrium_with": ["elemental Ag", "solid Ag₃PS₄ from the Materials Project", "solid Cu₃PS₄ from the Materials Project", "solid Cu₂P₇ from the Materials Project"], "adds_to_formation_energy_eV": 0.5}, "unpaired_electrons": {"+1": 1, "0": 0, "-2": 0}}, "ground_state": {"method": "r²SCAN", "program": "our DFT code", "energy_above_hull_meV_per_atom": 0, "magnetic_order": "none"}, "notes_on_the_results": {"notes": ["Aligned by the mean electrostatic potential, HSE06's valence-band top lies 0.70 eV below r²SCAN's, and its conduction-band bottom 0.19 eV above r²SCAN's, whose gap is 1.64 eV with the supercell's settings. Unless it is said below, a deep level stays put while those edges move, so its depth changes by that edge's shift.", "The level (0/−2) takes more than one electron at once (negative U), and there the charge −1 lies 0.16 eV higher. It isn't clear whether one of its orbitals shifts with a band edge from r²SCAN to HSE06, which leaves its level (+2/+1) unsettled.", "At a charge of −2, it has 1 P at 2.17 Å, 2 Cu at 2.32 to 2.40 Å and 1 Ag at 2.45 Å, and one S atom has moved 1.0 Å away from it. At a charge of 0, it has 1 S at 2.01 Å and 1 Cu at 2.23 Å, and one S atom has moved 0.9 Å away from it. At a charge of +1, with one unpaired electron and 63% of the atoms' spin on two Cu and two S, it has 1 S at 2.00 Å and 2 Cu at 2.29 to 2.38 Å, and one S atom has moved 0.7 Å away from it. At a charge of +2, it has 1 S at 1.94 Å and 1 Cu at 2.26 Å, and one Ag atom has moved 0.7 Å away from it.", "The following capture's numbers are only for information, and aren't settled, since the energy of one of its two charges isn't. At a charge of +1 the defect can capture an electron from the conduction-band bottom, which frees 1.71 eV. The atoms then move, by 4.3 amu^½ Å in mass-weighted distance, and give 0.18 eV to phonons, so the emission peaks at 1.53 eV. Of that relaxation, 0.05 eV is the correction for the cell's size, mostly for the ions' polarisation beyond it. The motion and its forces are only those within the cell. By the forces that set off that motion, the phonons' mean energy is 30 meV. That makes the band 0.17 eV wide at half its height in the cold, and 0.24 eV at 300 K. The classical barrier to capture and the Huang–Rhys factor are too sensitive to the small forces that were left on the initial structure to be given. Any error in HSE06's gap passes into these energies. Stiff modes rule the phonons' mean energy, and far softer ones the atoms' motion, so a Huang–Rhys factor made from that energy couldn't be trusted. In our tests in GaN, this method's emission peaks were 0.15 to 0.9 eV too low.", "This method gives each carrier all of its band edge's move from r²SCAN to HSE06, or none of it, though a carrier may really take a part. Carriers that several atoms near the defect share are given none, which may leave the calculated state too low at a charge of +2, +1 and −1. So the energy at a charge of +2 or +1 turns on that, and isn't settled. That leaves the list of stable charges and the levels (+2/+1) and (+1/0) unsettled.", "These further numbers aren't settled. At a charge of −1 the search for a trapped hole found one that is bound by 1.50 eV, but only 25% of it lies on its leading atom. The distortion that traps the hole costs 0.14 eV, so that its light would peak at 0.89 eV.", "The energy at a charge of +2 turns on whether one of its orbitals shifts with a band edge from r²SCAN to HSE06, so neither that nor its levels are settled. Whether a charge more positive than +1 is stable isn't known, since that turns on an energy that this method can't give.", "These numbers aren't settled, and are only for information. The charges that came out stable are +2, +1, 0 and −2. With the Fermi level at the valence-band top, the formation energy came out at 1.01 eV at a charge of +2 and 1.18 eV at +1. Counted from the valence-band top, the runs put the level (+2/+1) at 0.17 eV and the level (+1/0) at 0.83 eV.", "Each charge's spin was chosen at a k-point that splits degenerate levels, and in PBEsol unless another came close there, so a higher one may be the true one. Only its likeliest places were calculated, so a lower one may have been missed. Only the nearest neighbours are listed, so longer bonds may be left out. HSE06 often makes so wide a gap too narrow, by a few tenths of an eV or, in the widest, by over 2 eV, so levels may lie further from one edge or both than is given, and one just inside the true gap may be missed. The edges' error also passes into the formation energies of charged states, and of those with a shallow or localised carrier.", "Another form of this crystal is 2 meV per atom lower, so this one may be unstable to a distortion that this supercell can't hold."], "on_the_method": {"known_error": "This sort of defect wasn't checked systematically, but donors' levels deeper than 0.1 eV were 0.4 eV from measured ones on average, and anion vacancies' 0.6 eV; formation energies were 0.5 eV off for Schottky and Frenkel pairs, nearly all in halides, and a like calculation of neutral oxygen vacancies was 0.8 eV off."}}, "run_times": {"this_property": ["Our DFT code, r²SCAN single point (8 atoms, 75 k-points): 4 s on 4 vCPUs (AMD EPYC).", "Our DFT code, HSE06 single point with band energies (8 atoms, 75 k-points, bands at 3 k-points): 39 s on 16 vCPUs (AMD EPYC).", "Our DFT code, r²SCAN single point with band energies (8 atoms, 147 k-points, bands at 4 k-points): 10 s on 4 vCPUs (AMD EPYC).", "Our DFT code, r²SCAN DFPT Γ-point phonons, permittivity and Born charges with their ground state (8 atoms, 5×5×5 k-mesh, further k-points of its own for the field's response): 34 s on 16 vCPUs (AMD EPYC).", "pydefect, finite-size charge corrections, 19 runs: 2 to 5 s each on 4 vCPUs (AMD EPYC), summing to 53 s.", "Its runs, timed or not, include those on the perfect crystal, and any on an element, but not those behind its hull of competing phases."]}}